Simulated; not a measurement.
{"title": "As in place of N, by its depth in AlN(000-1)-2×2 with Al adatoms", "sort": "surface segregation", "process": "epitaxy on AlN from the vapour, or its doping, pretreatment or contamination", "equation": "As (deep) + N (shallow) → As (shallow) + N (deep)", "surface": "AlN(000-1)-2×2 with Al adatoms: the face that ends in N, with one adatom over a hollow and one rest atom in each 2×2 unit. It is clean.", "series": [{"series": "surface segregation, as the crystal changes (dopant: As; its sublattice: anion sites; face: (000-1)-2×2 with metal adatoms; cover: none)", "what_changes": "the crystal", "here": "AlN"}, {"series": "surface segregation, as the face changes (dopant: As; its sublattice: anion sites; crystal: AlN; cover: none)", "what_changes": "the face", "here": "(000-1)-2×2 with metal adatoms"}, {"series": "surface segregation, as the dopant changes (its sublattice: anion sites; crystal: AlN; face: (000-1)-2×2 with metal adatoms; cover: none)", "what_changes": "the dopant", "here": "As"}], "method": {"slab": "The slab has 10 atomic layers, and was built at the bulk's r²SCAN+rVV10 lattice constants. Its lowest two layers are held, as is the underside's ending of H on three dangling bonds in four and NH₃ on the fourth. The top's reconstruction and cover were chosen, and weren't tested against others. The dopant was relaxed from the lattice's sites. No other form, such as an interstitial, was searched for. For this record DFT relaxed all but the 45 held atoms of the slab's 144 (Al₆₃AsN₆₂H₁₈), in a periodic cell of 10.75 by 10.75 Å at 120° (1.00 nm²) that is 27.5 Å high.", "dft": "Plane-wave PAW DFT in our DFT code, with a cutoff of 510 eV (around which the plane waves fade out), a 2×2 mesh of k-points shifted from Γ by 0.5 and 0.5 of a step, Gaussian smearing of 0.02 eV and a dipole correction. Structures were converged on r²SCAN+rVV10's own forces, to 0.03 eV/Å unless a doubt says otherwise, by our optimiser, in which a learned potential only chooses the next point. Each energy is then a single point with a search for lower electronic states, magnetic ones included. The values in HSE06-D3(BJ), rev-vdW-DF2, RPBE and ωB97M-V are such single points on r²SCAN+rVV10's structures, and not those methods' own minima or saddles. RPBE has no dispersion term, so can put a state that dispersion binds, as it does a large adsorbed molecule, far too high.", "search": "Each slab was relaxed by DFT from the built lattice, with no search for rebuilt forms, so a lower form may exist."}, "known_errors": ["This sort of step missed our check against measurements. Against 6 measured segregation enthalpies on Si(001) and Ge(001), r²SCAN+rVV10 was off by 0.29 eV on average (53% of their mean size), and too low in 4. On the same structures the error was 0.30 eV (53%) in HSE06-D3(BJ), 0.26 eV (47%) in rev-vdW-DF2, 0.28 eV (51%) in RPBE. Of 9 differences over 0.3 eV between those cases, r²SCAN+rVV10 had the right sign in 8, and was off by 0.39 eV (72%) on average. The references are all one laboratory's, from growth that may not have reached equilibrium, and no compound was checked.", "On our structures, mostly of non-metals, VASP's single points repeated 133 of r²SCAN+rVV10's barriers to 0.008 eV on average (1% of their mean size), and 159 reaction energies to 0.012 eV (1%). A finer k-mesh moved such values by under 0.01 eV on average (under 1%), and by 0.17 eV at most.", "Segregation energies can depend more on the k-mesh than that average, where the dopant gives a carrier. A dopant can also give its carrier to the surface's own states, and its energy then needn't have levelled off by the deep reference's layer.", "Energies are electronic ones, extrapolated to no smearing, with no zero-point, thermal or entropy terms and no spin–orbit coupling. They hold for this slab and coverage, and the slab's size wasn't varied for this case."], "values": [{"quantity": "segregation energy to the top atomic layer (a site that bears an adatom)", "definition": "The neutral slab's energy with the As atom there, less that with it in the fifth atomic layer, so it's negative where the shallower site is favoured. There is one As atom to 100 Å² of the face, so neither state is the dilute bulk's. Where a layer has several such sites, the lowest counts.", "eV": {"r²SCAN+rVV10": -3.45, "HSE06-D3(BJ)": -3.31, "rev-vdW-DF2": -3.26, "RPBE": -3.36}, "agreement": "The slab's 3 methods with dispersion agree on the sign, and span 0.19 eV, or 6% of r²SCAN+rVV10's value. RPBE, without dispersion, has the same sign as r²SCAN+rVV10."}, {"quantity": "segregation energy to the top atomic layer (a threefold site)", "definition": "As for the value before, at this site.", "eV": {"r²SCAN+rVV10": -2.64, "HSE06-D3(BJ)": -2.54, "rev-vdW-DF2": -2.63, "RPBE": -2.72}, "agreement": "The slab's 3 methods with dispersion agree on the sign, and span 0.10 eV, or 4% of r²SCAN+rVV10's value. RPBE, without dispersion, has the same sign as r²SCAN+rVV10."}, {"quantity": "segregation energy to the third atomic layer", "definition": "As for the value before, at this site.", "eV": {"r²SCAN+rVV10": -1.85, "HSE06-D3(BJ)": -1.83, "rev-vdW-DF2": -1.83, "RPBE": -1.86}, "agreement": "The slab's 3 methods with dispersion agree on the sign, and span 0.02 eV, or 1% of r²SCAN+rVV10's value. RPBE, without dispersion, has the same sign as r²SCAN+rVV10."}], "states": {"about": "All of these are r²SCAN+rVV10's, unless a key names another method. An atom's number is its place in the cell, and a bonded neighbour is any atom within about 1.3 times the sum of the covalent radii, which at a saddle can be a mere contact. A slab's gap and edges are those of the whole thin slab at its k-points, surface states and underside included, so they aren't the material's own. Those points omit Γ, so they can overstate even the slab's gap, and serve only to compare states. The dipole is the whole cell's, and is positive where its positive end is on top.", "each": [{"state": "As in the top atomic layer (a site that bears an adatom)", "formula": "Al₆₃AsN₆₂H₁₈", "forms_relaxed_by_dft": 1, "bonded_neighbours_Å": {"As5": "Al143 2.28, Al15 2.44, Al19 2.55, Al18 2.55"}, "bader_charges_e": {"As5": -2.17}, "gap_eV": {"r²SCAN+rVV10": 1.4, "HSE06-D3(BJ)": 1.96}, "band_edges_from_the_vacuum_eV": {"r²SCAN+rVV10": {"highest_filled": -4.24, "lowest_empty": -2.84}, "HSE06-D3(BJ)": {"highest_filled": -4.53, "lowest_empty": -2.58}}, "dipole_e_Å": 0.95, "positions_Å": "As5 1.73 3.00 19.93; Al15 0.76 1.31 18.46; Al18 3.71 3.06 18.32; Al19 0.79 4.74 18.32; Al143 2.87 4.97 19.91"}, {"state": "As in the top atomic layer (a threefold site)", "formula": "Al₆₃AsN₆₂H₁₈", "forms_relaxed_by_dft": 1, "bonded_neighbours_Å": {"As4": "Al13 2.36, Al16 2.36, Al18 2.36"}, "bader_charges_e": {"As4": -2.12}, "gap_eV": {"r²SCAN+rVV10": 1.46, "HSE06-D3(BJ)": 1.99}, "band_edges_from_the_vacuum_eV": {"r²SCAN+rVV10": {"highest_filled": -4.28, "lowest_empty": -2.82}, "HSE06-D3(BJ)": {"highest_filled": -4.53, "lowest_empty": -2.54}}, "dipole_e_Å": 0.93, "positions_Å": "As4 4.48 1.55 19.79; Al13 3.61 0.04 18.20; Al16 6.23 1.55 18.20; Al18 3.61 3.06 18.20"}, {"state": "As in the third atomic layer", "formula": "Al₆₃AsN₆₂H₁₈", "forms_relaxed_by_dft": 1, "bonded_neighbours_Å": {"As27": "Al39 2.31, Al41 2.31, Al37 2.31, Al15 2.35"}, "bader_charges_e": {"As27": -2.22}, "gap_eV": {"r²SCAN+rVV10": 1.69, "HSE06-D3(BJ)": 2.15}, "band_edges_from_the_vacuum_eV": {"r²SCAN+rVV10": {"highest_filled": -4.14, "lowest_empty": -2.45}, "HSE06-D3(BJ)": {"highest_filled": -4.32, "lowest_empty": -2.17}}, "dipole_e_Å": 1.06, "positions_Å": "Al15 0.90 1.55 19.12; As27 0.90 1.55 16.77; Al37 1.91 -0.21 15.69; Al39 -1.14 1.55 15.69; Al41 1.91 3.31 15.68"}, {"state": "As in the fifth atomic layer", "formula": "Al₆₃AsN₆₂H₁₈", "forms_relaxed_by_dft": 2, "bonded_neighbours_Å": {"As53": "Al63 2.23, Al67 2.24, Al66 2.24, Al41 2.26"}, "bader_charges_e": {"As53": -2.29}, "gap_eV": {"r²SCAN+rVV10": 1.16, "HSE06-D3(BJ)": 1.64}, "band_edges_from_the_vacuum_eV": {"r²SCAN+rVV10": {"highest_filled": -3.79, "lowest_empty": -2.63}, "HSE06-D3(BJ)": {"highest_filled": -3.99, "lowest_empty": -2.35}}, "dipole_e_Å": 1.01, "positions_Å": "Al41 1.79 3.10 16.25; As53 1.78 3.09 13.99; Al63 0.75 1.29 13.16; Al66 3.87 3.11 13.18; Al67 0.76 4.91 13.18"}]}, "run_times": ["r²SCAN+rVV10 relaxation in our DFT code, with the learned potential PET-MAD choosing the steps, 5 runs (144 atoms): 82 to 217 s each on 16 vCPUs (AMD EPYC, Intel Xeon).", "r²SCAN+rVV10 single point in our DFT code, with a search for lower electronic states, 5 runs (144 atoms): 111 to 406 s each on 16 vCPUs (AMD EPYC, Intel Xeon).", "rev-vdW-DF2 single point in our DFT code, with a search for lower electronic states, 4 runs (144 atoms): 86 to 213 s each on 16 vCPUs (Intel Xeon).", "RPBE single point in our DFT code, with a search for lower electronic states, 4 runs (144 atoms): 52 to 120 s each on 16 vCPUs (AMD EPYC, Intel Xeon).", "HSE06-D3(BJ) single point in our DFT code, with a search for lower electronic states, 4 runs (144 atoms): 20 to 24 s each on one H100.", "ωB97M-V single point in our DFT code, with a search for lower electronic states, 3 runs (144 atoms): 41 to 45 s each on one H100."]}